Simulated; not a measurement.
{"formula": "CsBa2Nb3O10", "space_group": "P4/mmm", "property": "dielectric response", "method": {"name": "r²SCAN perturbation theory, at 0 K", "program": "dft", "known_error": "In our tests against measurements, in r²SCAN, electronic permittivities under 5, in transition metals' compounds, were typically 10% off (4 crystals), and static ones over 40 were from 6 to 130% too high, the largest worst (8, mostly measured at room temperature)."}, "notes": ["The indices and the reflectance, at normal incidence, hold well below the gap and above the vibrations, and the polarisability is by Clausius and Mossotti's relation. A single permittivity is a mean over directions, and the single index and the reflectance follow from the mean electronic permittivity. The principal indices are listed lowest first, and the birefringence is their spread.", "Tensors have x along a and y in the plane of a and b, and a Born tensor is that of the atom at its site's listed position, with a row for each direction of the field. An element's sites are numbered in the structure's order.", "The listed frequencies are harmonic, at Γ and transverse, with each degenerate set given once. Stability away from Γ wasn't calculated.", "The remaining notes are on the crystal's structure and ground state.", "The gap in r²SCAN is typically 20 to 30% too narrow, by our tests."], "structure": {"cell": {"a": 3.977, "c": 15.78}, "sites": [["Cs", "1a", 0, 0, 0], ["Ba", "2g", 0, 0, 0.3566], ["Nb", "1d", 0.5, 0.5, 0.5], ["Nb", "2h", 0.5, 0.5, 0.2101], ["O", "2e", 0, 0.5, 0.5], ["O", "2h", 0.5, 0.5, 0.0991], ["O", "2h", 0.5, 0.5, 0.3755], ["O", "4i", 0, 0.5, 0.2349]], "relaxed_in": "r²SCAN", "starting_structure": "a measured one from the Crystallography Open Database"}, "values": {"static_permittivity": 131, "electronic_permittivity": 4.4, "ionic_permittivity": 127, "refractive_index": 2.1, "principal_refractive_indices": [1.984, 2.153, 2.153], "birefringence": 0.169, "reflectance_below_the_gap": 0.126, "electronic_polarisability_Å3_per_formula_unit": 31.7, "static_permittivity_tensor": [[188, 0, 0], [0, 188, 0], [0, 0, 16.7]], "electronic_permittivity_tensor": [[4.64, 0, 0], [0, 4.64, 0], [0, 0, 3.94]], "born_charges_e": [{"site": "Cs", "mean": 1.54, "tensor": [[1.35, 0, 0], [0, 1.35, 0], [0, 0, 1.91]]}, {"site": "Ba", "mean": 2.61, "tensor": [[2.73, 0, 0], [0, 2.73, 0], [0, 0, 2.39]]}, {"site": "Nb1", "mean": 7.43, "tensor": [[8.41, 0, 0], [0, 8.41, 0], [0, 0, 5.47]]}, {"site": "Nb2", "mean": 6.57, "tensor": [[7.34, 0, 0], [0, 7.34, 0], [0, 0, 5.03]]}, {"site": "O1", "mean": -3.14, "tensor": [[-6.33, 0, 0], [0, -1.86, 0], [0, 0, -1.22]]}, {"site": "O2", "mean": -1.91, "tensor": [[-1.09, 0, 0], [0, -1.09, 0], [0, 0, -3.54]]}, {"site": "O3", "mean": -2.62, "tensor": [[-2.17, 0, 0], [0, -2.17, 0], [0, 0, -3.52]]}, {"site": "O4", "mean": -3.0, "tensor": [[-5.74, 0, 0], [0, -1.86, 0], [0, 0, -1.41]]}], "infrared_active_frequencies_cm-1": [44, 50, 60, 102, 125, 127, 167, 184, 237, 246, 403, 425, 482, 553, 592, 904], "permittivity_that_each_adds": [4.61, 2.96, 77.5, 27.2, 0.01, 0.01, 0.26, 11.6, 0.27, 0.12, 0.48, 0.07, 0.69, 0.58, 0.39, 0.09], "other_optical_frequencies_cm-1": [59, 84, 110, 158, 183, 237, 279, 297, 302, 319, 454, 483, 659, 951], "highest_polar_longitudinal_frequency_cm-1": 947}, "ground_state": {"method": "r²SCAN", "program": "dft", "energy_above_hull_meV_per_atom": 0, "magnetic_order": "none"}, "notes_on_the_results": {"notes": ["Of the 127 that the ions add to the mean permittivity, 77.5 comes from the vibration at 60 cm⁻¹ (kinetic energy 54% Nb, 35% O and 11% Cs), 27.2 from that at 102 cm⁻¹ (52% Nb and 41% O) and 11.6 from that at 184 cm⁻¹ (85% O). The lowest vibration that adds 0.1 or more is at 44 cm⁻¹ (72% Cs, 17% Nb and 11% Ba), and adds 4.61. The polar vibrations' mean frequency, weighted by what each adds and taken over inverse squares, is 67 cm⁻¹.", "The lowest optical vibration's kinetic energy is 72% Cs, 17% Nb and 11% Ba, and the highest one's 85% O and 15% Nb.", "The structure's symmetry forbids piezoelectricity."]}, "run_times": {"this_property": ["r²SCAN DFPT Γ-point phonons, permittivity and Born charges with their ground state (16 atoms, 64 k-points, further k-points of its own for the field's response): 53 s on 16 vCPUs (AMD EPYC)."]}}